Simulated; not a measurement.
{"formula": "Sc6Pd5Al", "space_group": "Cmmm", "property": "plasma frequency and Fermi velocity", "method": {"name": "r²SCAN", "program": "The DFT code and BoltzTraP2 26.3.1", "known_error": "In our tests on 28 metals, its plasma frequencies missed the measured ones by 13% in the median and were mostly too high, most of all in the magnets Fe and FeSn, at 1.7 and 2.6 times the measured."}, "notes": ["BoltzTraP2 interpolated the bands from 2800 irreducible k-points. The sums over the Fermi surface are at 300 K, without spin–orbit coupling. The plasma frequency is Drude's, unscreened. All electrons are taken to have one mean free path λ, which isn't calculated. Correlations that make electrons heavier are left out."], "structure": {"cell": {"a": 4.664, "b": 14.142, "c": 6.621}, "sites": [["Sc", "4k", 0, 0, 0.2388], ["Sc", "8n", 0, 0.3298, 0.251], ["Pd", "2b", 0.5, 0, 0], ["Pd", "4i", 0, 0.1705, 0], ["Pd", "4j", 0, 0.1479, 0.5], ["Al", "2c", 0.5, 0, 0.5]], "relaxed_in": "r²SCAN", "starting_structure": "a calculated one from the Alexandria database"}, "values": {"plasma_frequency_eV": 4.49, "rms_fermi_velocity_1e5_m_per_s": 4.68, "resistivity_times_mean_free_path_1e-16_ohm_m2": 12.0, "lowest_plasma_frequency_eV": 4.21, "highest_plasma_frequency_eV": 4.66, "resistivity_times_mean_free_path_along_best_axis_1e-16_ohm_m2": 11.1, "resistivity_times_mean_free_path_along_worst_axis_1e-16_ohm_m2": 13.5}, "ground_state": {"method": "r²SCAN", "program": "dft", "energy_above_hull_meV_per_atom": 16, "magnetic_order": "none"}, "notes_on_the_results": {"notes": ["The plasma frequency is 4.66 eV along c, 4.60 along a and 4.21 along b, with a root mean square of 4.49. On their own k-mesh, these sums have 0.64 states per eV and atom at the Fermi level.", "The resistivity times λ is 11.1 × 10⁻¹⁶ Ω m² along a, 11.7 along c and 13.5 along b, with a harmonic mean of 12.0."]}, "run_times": {"this_property": ["r²SCAN single point with band energies, 12 runs (12 atoms, 192 k-points): from 6 s (bands at 70 k-points) to 48 s (bands at 934 k-points) on 16 vCPUs (AMD EPYC), summing to 4.2 min.", "BoltzTraP2, band interpolation and Boltzmann transport, 5 runs (12 atoms): from 4 s (9 bands, 70 irreducible k-points) to 47 s (9 bands, 2,800 irreducible k-points) on 4 vCPUs (Intel Xeon), summing to 71 s.", "Together these used 72 vCPU-minutes."]}}